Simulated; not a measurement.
{"formula": "Rb2NaPuBr5", "space_group": "Cmc2_1", "property": "magnetic ground state among collinear orders", "method": {"name": "r²SCAN+U (U = 1 eV on Pu)", "program": "dft", "known_error": "Our tests don't give its error for the magnetic order of a compound of Np or Pu, and it can choose the wrong order, or give one to a crystal that really has none."}, "notes": ["The moments are spins alone, and a site's is that within a sphere whose radius is about 0.4 of its atom's shortest bond.", "The values with spin–orbit coupling rest on a further run, with no atom moved and the spins started along c. All the others leave it out. A small change in an actinide's spin doesn't show that the coupling matters little.", "In our tests, r²SCAN+U put plutonium's dihalides, Pu₂Cl₅ and Pu₂Br₅ 40 to 110 meV per atom below mixtures of the metal and the trihalide. That is doubtful, since a study of the phase diagram of Pu and PuCl₃ found no lower chloride (Los Alamos report LADC-5728).", "The moments on plutonium are the spins alone, without the orbital moment, which opposes the spin and is usually as large or larger. The real moments on plutonium, and their order, may be quite different, or they may vanish. With five 5f electrons plutonium's real moment is about 1 μB at most, and with six it is zero, so a larger spin here doesn't mean a larger real moment.", "The ground state's two gaps alone don't show whether spin–orbit coupling has inverted the bands.", "With spin–orbit coupling a gap in r²SCAN+U is usually too narrow, unless the bands are inverted, so it needn't be nearer the real one than the gap without."], "caution": "Some of these results are doubtful; see the notes after them.", "values": {"magnetic_order": "ferromagnetic", "kind_of_order_is_decided_in_this_method": false, "net_moment_μB_per_formula_unit": 6.0, "magnetisation_T": 0.22, "site_moments_μB": {"Pu": 5.59}, "with_spin_orbit": {"sizes_of_spin_moments_μB": {"Pu": 5.42}, "net_spin_moment_μB_per_formula_unit": 5.86}, "without_it_on_the_same_k_points": {"sizes_of_spin_moments_μB": {"Pu": 5.59}, "net_spin_moment_μB_per_formula_unit": 6.0}, "list_of_orders": [{"order": "parallel spins", "energy_meV_per_magnetic_atom": 0}, {"order": "spins opposed in none of the Pu–Pu pairs at 4.60 Å, none at 7.67 Å and all at 10.05 Å", "energy_meV_per_magnetic_atom": 0.1}, {"order": "spins opposed in none of the Pu–Pu pairs at 4.60 Å, half at 7.67 Å and none at 10.05 Å", "energy_meV_per_magnetic_atom": 0.2}, {"order": "spins opposed in none of the Pu–Pu pairs at 4.60 Å, half at 7.67 Å and all at 10.05 Å", "energy_meV_per_magnetic_atom": 0.3}, {"order": "spins opposed in all of the Pu–Pu pairs at 4.60 Å, half at 7.67 Å and half at 10.05 Å", "energy_meV_per_magnetic_atom": 13.3}]}, "structure": {"cell": {"a": 4.602, "b": 19.556, "c": 14.343}, "sites": [["Rb", "4a", 0, 0.1054, 0], ["Rb", "4a", 0, 0.1292, 0.3899], ["Na", "4a", 0, 0.482, 0.2211], ["Pu", "4a", 0, 0.2127, 0.6775], ["Br", "4a", 0, 0.062, 0.6302], ["Br", "4a", 0, 0.2803, 0.0356], ["Br", "4a", 0, 0.3045, 0.316], ["Br", "4a", 0, 0.3673, 0.6891], ["Br", "4a", 0, 0.4979, 0.911]], "relaxed_in": "r²SCAN+U (U = 1 eV on Pu)", "starting_structure": "a calculated one from the Alexandria database"}, "ground_state": {"method": "r²SCAN+U", "program": "dft", "energy_above_hull_meV_per_atom": 8}, "notes_on_the_results": {"notes": ["By their coarse meshes of k-points, the list's energies can be several meV off.", "The crystal's relaxation moved far from the starting structure.", "The lowest calculated mixture of competing phases rests on the fitted energy of Pu, with which that metal's compounds can be off by 1 eV for each of its atoms. Alloys and other metal-rich compounds of Pu are left out in r²SCAN+U, and one of them might lower the mixture.", "The magnetic order is undecided, since the lowest states are too close to rank with confidence. One of them has opposed spins and no net moment, and the values are for another.", "This is the lowest state found from eight collinear starts. The list's distances and energies, per Pu, are from rougher runs with fewer k-points, on the structure relaxed from parallel spins. With the full k-points, and relaxed only where that promised a gain, the best other state lies 0.1 meV per Pu higher. The gap depends on the order: in r²SCAN+U and on the same k-points, another state, with opposed spins and no net moment, has a gap that is 0.08 eV wider. The list leaves out further states, from +0.4 up.", "The electrons with a U may settle in several states, and this is the lowest that a search found in this cell."]}}